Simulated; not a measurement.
{"formula": "C10H12AgN5O3", "space_group": "C2/c", "property": "spin–orbit splittings at the band edges", "method": {"name": "r²SCAN with spin–orbit coupling", "program": "dft", "known_error": "In our tests on 11 semiconductors with no atom heavier than tellurium, r²SCAN's split-off energies were typically 5% under the measured ones (in Carrier and Wei, arXiv:cond-mat/0403409), while its gaps are usually too narrow, and its spin splittings have had only one test against measurement (Sakano et al., arXiv:1205.3005)."}, "notes": ["The bands, and so the gap, were made self-consistent with spin–orbit coupling, with no atom moved.", "The crystal has an inversion, which with time reversal keeps every level twofold, so no band's spins are split.", "Coordinates of k are in the reciprocal axes of the conventional cell.", "The remaining notes are on the crystal's structure and ground state.", "r²SCAN+rVV10 puts Cu's and Ag's filled d levels too high, so such a compound's gap is typically 0.6 to 1.1 eV too narrow, and can close."], "values": {"r²SCAN_gap_without_the_coupling_eV": 2.92, "r²SCAN_gap_with_the_coupling_eV": 2.91, "valence_top_at": "near k = (0, 0.67, 0)", "conduction_bottom_at": "near k = (0.24, 0.04, 0.42)", "valence_spin_splitting_meV": 0, "valence_spin_splitting_coefficient_α_eV_Å": 0, "conduction_spin_splitting_meV": 0, "conduction_spin_splitting_coefficient_α_eV_Å": 0}, "structure": {"cell": {"a": 6.959, "b": 11.959, "c": 14.774, "beta": 94.24}, "sites": [["Ag", "4e", 0, 0.1073, 0.25], ["C", "8f", 0.0007, 0.1951, 0.4408], ["C", "8f", 0.0299, 0.2021, 0.5335], ["C", "8f", 0.1548, 0.1257, 0.5806], ["C", "8f", 0.2054, 0.0451, 0.435], ["C", "8f", 0.2441, 0.0456, 0.5276], ["O", "4e", 0, 0.509, 0.25], ["O", "8f", 0.1298, 0.3334, 0.7954], ["N", "4e", 0, 0.6143, 0.25], ["N", "8f", 0.0851, 0.1181, 0.3902], ["N", "8f", 0.1856, 0.1269, 0.6716], ["H", "8f", 0.0422, 0.2661, 0.9298], ["H", "8f", 0.0957, 0.2531, 0.0961], ["H", "8f", 0.1417, 0.1928, 0.7077], ["H", "8f", 0.1599, 0.4837, 0.9402], ["H", "8f", 0.211, 0.4239, 0.2988], ["H", "8f", 0.2281, 0.4835, 0.1066]], "relaxed_in": "r²SCAN+rVV10", "starting_structure": "a measured one from the Crystallography Open Database"}, "ground_state": {"method": "r²SCAN+rVV10", "program": "dft", "energy_above_hull_meV_per_atom": 309, "magnetic_order": "none"}, "notes_on_the_results": {"notes": ["Without the coupling, neither edge is a threefold level that lies clear of the other bands, so no split-off energy is given.", "The remaining notes are on the crystal's structure and ground state.", "Its volume ends 7% smaller than in the measured structure from which it began. The calculation leaves out thermal and zero-point expansion."]}, "run_times": {"this_property": ["r²SCAN single point, 2 runs (62 atoms): 13 s (16 k-points) and 18 s (75 k-points) on 16 vCPUs (Intel Xeon).", "r²SCAN single point with band energies, 2 runs (62 atoms, 16 k-points): 17 s (bands at 22 k-points) and 21 s (bands at 57 k-points) on 16 vCPUs (Intel Xeon).", "r²SCAN+SOC single point with band energies (62 atoms, 16 k-points, with a search for the band edges over many further k-points): 40 s on 16 vCPUs (Intel Xeon).", "Together these used 29 vCPU-minutes."]}}